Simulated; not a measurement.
{"formula": "KY(BH4)4", "space_group": "Cmcm", "property": "band gap", "method": {"name": "HSE06, without phonons or spin–orbit coupling, but for the values that name the coupling", "program": "dft"}, "notes": ["Coordinates of k are in the reciprocal axes of the conventional cell."], "structure": {"cell": {"a": 8.332, "b": 12.536, "c": 9.647}, "sites": [["K", "4a", 0, 0, 0], ["Y", "4c", 0, 0.3638, 0.25], ["B", "8f", 0, 0.2552, 0.0373], ["B", "8g", 0.2403, 0.4817, 0.25], ["H", "8f", 0, 0.2055, 0.5686], ["H", "8f", 0, 0.3516, 0.013], ["H", "8g", 0.1456, 0.04, 0.25], ["H", "8g", 0.2206, 0.8868, 0.25], ["H", "16h", 0.1192, 0.2367, 0.11], ["H", "16h", 0.1561, 0.4971, 0.1473]], "relaxed_in": "r²SCAN", "starting_structure": "a calculated one from the Materials Project"}, "values": {"band_gap_eV": 7.32, "gap_type": "direct", "valence_top_at": "zone-boundary point k = (0, 1, 0)", "conduction_bottom_at": "zone-boundary point k = (0, 1, 0)", "least_direct_gap_eV": 7.32, "band_gap_with_spin_orbit_eV": 7.31}, "ground_state": {"method": "r²SCAN", "program": "dft", "energy_above_hull_meV_per_atom": 6, "band_gap_eV": 6.52, "magnetic_order": "none"}, "notes_on_the_results": {"notes": ["The gap with spin–orbit coupling is HSE06's, less the 0.01 eV that the coupling takes from the gap in r²SCAN on this structure."], "on_the_method": {"known_error": "In our tests on 19 crystals other than halides to which it gave over 6 eV, HSE06 missed the measured gap, mostly an edge of absorption, by 0.65 eV on average, and was usually too narrow."}}, "run_times": {"this_property": ["HSE06 single point with band energies (44 atoms, 16 k-points, bands at 4 k-points): 28 s on 16 vCPUs (AMD EPYC).", "r²SCAN+SOC single point with band energies (44 atoms, 3×3×3 k-mesh, with a search for the band edges over many further k-points): 15 s on 16 vCPUs (AMD EPYC).", "Together these used 11 vCPU-minutes.", "Of these, the runs added for a study of the band edges with spin–orbit coupling (methods run: r²SCAN+SOC) used 4.0 vCPU-minutes.", "A calculation may also rest on runs that weren't added for it."]}}